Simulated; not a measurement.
{"formula": "TaNi8", "space_group": "I4/mmm", "property": "magnetic ground state among collinear orders", "method": {"name": "r²SCAN", "program": "dft", "known_error": "On metals of V to Ni other than oxides and halides in our tests, it told rightly whether a magnet has a net moment or is an antiferromagnet in 82 of 96, made strong magnets' net moments 14% too large on average, and gave moments to 13 of 22 that have no magnetic order. Its competing phases and elements may have used any of our builds. Put on one zero, their energies agreed within 0.13 meV per atom in nine of ten, but about one magnetic run in fifty ended in another state."}, "notes": ["The moments are spins alone, and a site's is that within a sphere whose radius is about 0.4 of its atom's shortest bond.", "A label such as Ni1 counts that element's sites, in the structure's order.", "The values with spin–orbit coupling rest on a further run, with no atom moved and the spins started along c. All the others leave it out.", "Moments that are too large can reverse the polarisation's sign, as they do in iron.", "In our tests r²SCAN made most magnetic metals' net moments too large, a few by over half. A weak moment can be several times too large, and even a large one may not be real."], "caution": "Some of these results are doubtful; see the notes after them.", "structure": {"cell": {"a": 7.534, "c": 3.538}, "sites": [["Ta", "2a", 0, 0, 0], ["Ni", "8h", 0.3303, 0.3303, 0], ["Ni", "8i", 0.3369, 0, 0]], "relaxed_in": "r²SCAN", "starting_structure": "a calculated one from the Alexandria database"}, "values": {"magnetic_order": "ferromagnetic", "kind_of_order_is_decided_in_this_method": true, "net_moment_μB_per_formula_unit": 2.53, "magnetisation_T": 0.29, "site_moments_μB": {"Ta": -0.1, "Ni1": 0.3, "Ni2": 0.45}, "spin_polarisation_at_fermi_level_percent": -68, "with_spin_orbit": {"sizes_of_spin_moments_μB": {"Ni": {"from": 0.28, "to": 0.45}}, "net_spin_moment_μB_per_formula_unit": 2.48}, "without_it_on_the_same_k_points": {"sizes_of_spin_moments_μB": {"Ni": {"from": 0.29, "to": 0.45}}, "net_spin_moment_μB_per_formula_unit": 2.5}, "list_of_orders": [{"order": "parallel spins", "energy_meV_per_magnetic_atom": 0}, {"order": "spins opposed in none of the Ni2–Ni2 pairs at 2.46 Å and all at 3.59 Å (0.3 μB on only half of the Ni)", "energy_meV_per_magnetic_atom": 12.6}, {"order": "spins opposed in all of the Ni2–Ni2 pairs at 2.46 Å (0.2 μB on only 1/4 of the Ni)", "energy_meV_per_magnetic_atom": 12.8}, {"order": "spins opposed in all of the Ni2–Ni2 pairs at 2.46 Å and half at 3.59 Å (0.2 μB on only 3/4 of the Ni)", "energy_meV_per_magnetic_atom": 12.8}]}, "ground_state": {"method": "r²SCAN", "program": "dft", "energy_above_hull_meV_per_atom": 24}, "notes_on_the_results": {"notes": ["By their coarse meshes of k-points, the list's energies can be several meV off.", "The polarisation is averaged over about 0.1 eV, and is negative since it favours the minority spin.", "DFT often gives a metal weak moments that the real one lacks, so this one's may not be real.", "This is the lowest state found from 11 collinear starts. The list's distances and energies, per Ni, are from rougher runs with fewer k-points, on the structure relaxed from parallel spins. With the two compared states relaxed and with the full k-points, the best other state (spins opposed in all of the pairs at 2.46 Å) lies 11.9 meV per Ni higher. The list leaves out the state without moments, which lies at +13.5."]}}